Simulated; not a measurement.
{"formula": "FeNi2", "space_group": "C2/m", "property": "Bader charges", "method": {"name": "r²SCAN, with Bader's analysis of the density", "program": "our DFT code", "known_error": "In our tests on over 100 crystals, our DFT code's and VASP's mean charges of an element differed by 0.01 e in the median, and by about 0.3 e at most, in perchlorates, where our DFT code's match a calculation with all the electrons."}, "notes": ["A Bader charge is not an oxidation state: in a salt it's usually smaller, and in an alloy it also counts how the atoms share the space.", "Our own script averages the atoms' charges, and gives any maximum of the density on a bond between two like atoms of a non-metal or metalloid to those atoms.", "Electrons between the atoms, as in an electride, count as an atom's unless the density has a maximum there.", "The remaining notes are on the crystal's structure and ground state.", "r²SCAN puts the magnetic metals Cr, Fe and Co too low in energy beside many of their compounds, so one that has been made can seem unstable, most of all where that element is among its competing phases.", "r²SCAN can give a metal moments that are too large, or that the real one lacks, and can choose the wrong order."], "structure": {"cell": {"a": 9.239, "b": 2.496, "c": 5.962, "beta": 106.29}, "sites": [["Fe", "4i", 0.0297, 0, 0.2954], ["Ni", "4i", 0.3094, 0, 0.3649], ["Ni", "4i", 0.3583, 0, 0.9726]], "relaxed_in": "r²SCAN", "starting_structure": "a calculated one from the Alexandria database"}, "values": {"mean_charges_e": {"Fe": 0.39, "Ni": -0.19}, "mean_basin_volumes_Å3": {"Fe": 10.5, "Ni": 11.3}}, "ground_state": {"method": "r²SCAN", "program": "our DFT code", "energy_above_hull_meV_per_atom": 72, "magnetic_order": "ferromagnetic"}, "notes_on_the_results": {"notes": ["The remaining notes are on the crystal's structure and ground state.", "Another structure of this formula, one from Alexandria in space group I4_1/amd, lies 56 meV per atom below the crystal."]}, "run_times": {"this_property": ["Our DFT code, r²SCAN single point with Bader charges (6 atoms, 1,536 k-points, spin-polarised): 84 s on 16 vCPUs (Intel Xeon)."]}}